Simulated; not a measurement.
{"formula": "Ca2SiO4", "space_group": "Pnma", "property": "Seebeck coefficient against doping and temperature", "of": {"carriers": "holes"}, "method": {"name": "Boltzmann equation at a constant relaxation time, on HSE06's bands with spin–orbit coupling, as our own script fitted them to its levels and r²SCAN's", "program": "The DFT code and BoltzTraP2 26.3.1", "known_error": "In our only tests with gaps over 1 eV in r²SCAN, on three oxides and TiCoSb, whose gaps reach 2.2 eV, it fell short of all 14 measured coefficients, typically by a third. Our checks add no k-points between the lines that a note describes, so a value can occasionally be off by several times what they show, above all where many bands cross near an edge, as in a supercell."}, "notes": ["Each mass is that of one parabolic band with as many holes and the same conductivity or Seebeck coefficient.", "The values without an axis are for grains of all orientations side by side.", "While one sign of carrier conducts, the coefficient depends on how the relaxation time changes with energy, and not on its length. The second set of values has scattering in proportion to the density of states, which in doped crystals missed measurements by more, nearly always falling short, and sometimes had the wrong sign.", "Doping only moves the Fermi level in the static crystal's bands, which is crude at 10²¹ per cm³. Phonon drag and polarons are left out, and whether the crystal can be so doped or so heated isn't calculated.", "The remaining notes are on the crystal's structure and ground state.", "The gap in r²SCAN is typically 20 to 30% too narrow, by our tests."], "caution": "Some of these results are doubtful; see the notes after them.", "structure": {"cell": {"a": 11.206, "b": 6.748, "c": 5.075}, "sites": [["Ca", "4a", 0, 0, 0], ["Ca", "4c", 0.2193, 0.25, 0.4903], ["Si", "4c", 0.4036, 0.25, 0.9272], ["O", "4c", 0.0391, 0.25, 0.7028], ["O", "4c", 0.4073, 0.25, 0.2475], ["O", "8d", 0.1623, 0.5555, 0.297]], "relaxed_in": "r²SCAN", "starting_structure": "a measured one from the Crystallography Open Database"}, "values": {"net_doping_per_cm3": [1e+18, 1e+19, 1e+20, 1e+21], "seebeck_coefficient_microvolt_per_K": {"300 K": [714, 515, 317, 125], "600 K": [777, 578, 380, 184], "900 K": [815, 617, 418, 221]}, "seebeck_coefficient_with_scattering_by_density_of_states_microvolt_per_K": {"300 K": [689, 491, 293, 100], "600 K": [748, 549, 351, 153], "900 K": [784, 586, 387, 189]}, "seebeck_coefficient_by_axis_microvolt_per_K": {"a": {"300 K": [696, 498, 301, 127], "600 K": [802, 604, 406, 220], "900 K": [852, 654, 456, 262]}, "b": {"300 K": [716, 518, 319, 128], "600 K": [775, 576, 378, 180], "900 K": [803, 604, 406, 206]}, "c": {"300 K": [714, 515, 317, 118], "600 K": [774, 576, 378, 182], "900 K": [836, 638, 440, 249]}}, "conductivity_over_relaxation_time_1e18_per_ohm_m_s": {"300 K": [0.0065, 0.065, 0.65, 5.8], "600 K": [0.0049, 0.049, 0.49, 4.5], "900 K": [0.0037, 0.037, 0.37, 3.5]}, "conductivity_over_relaxation_time_by_axis_1e18_per_ohm_m_s": {"a": {"300 K": [0.0015, 0.015, 0.15, 1.2], "600 K": [0.0012, 0.012, 0.12, 1.1], "900 K": [0.001, 0.01, 0.1, 1.0]}, "b": {"300 K": [0.014, 0.14, 1.4, 12], "600 K": [0.01, 0.1, 1.0, 9.5], "900 K": [0.0077, 0.077, 0.76, 7.0]}, "c": {"300 K": [0.0044, 0.044, 0.43, 3.9], "600 K": [0.0032, 0.032, 0.32, 2.8], "900 K": [0.0025, 0.025, 0.25, 2.3]}}, "fermi_level_below_the_valence_band_top_eV": {"300 K": [-0.16, -0.1, -0.04, 0.04], "600 K": [-0.37, -0.25, -0.13, 0.0], "900 K": [-0.6, -0.42, -0.24, -0.05]}, "conductivity_mass_in_electron_masses": {"300 K": [4.3, 4.3, 4.3, 4.8], "600 K": [5.7, 5.7, 5.7, 6.3], "900 K": [7.5, 7.5, 7.6, 8.2]}, "seebeck_mass_in_electron_masses": {"300 K": [5.5, 5.5, 5.4, 4.8], "600 K": [4.5, 4.5, 4.5, 4.2], "900 K": [4.0, 4.0, 4.0, 3.8]}, "highest_power_factor_over_relaxation_time_1e10_W_per_m_K2_s": {"300 K": 10, "600 K": 15, "900 K": 17}, "doping_at_that_power_factor_per_cm3": {"300 K": 5e+20, "600 K": 1e+21, "900 K": 1e+21}, "seebeck_coefficient_at_that_power_factor_microvolt_per_K": {"300 K": 175, "600 K": 184, "900 K": 221}, "gap_of_these_bands_eV": 5.93}, "ground_state": {"method": "r²SCAN", "program": "dft", "energy_above_hull_meV_per_atom": 0, "magnetic_order": "none"}, "notes_on_the_results": {"notes": ["The bands are r²SCAN's, corrected by a fit to HSE06's own levels at 38 k-points. Near the edges the fit misses a point that is left out of it by about 1 meV, on average.", "The bands have a gap of 5.93 eV, against a gap of 4.80 eV in r²SCAN with spin–orbit coupling.", "Within 0.3 eV of their top, the valence bands have maxima at the zone-boundary point k = (0, 0, 0.5) (one valley, shared by 2 bands), at the zone-boundary point k = (0.5, 0, 0.5) (one valley, 0.20 eV lower), at the zone-boundary point k = (0, 0, 0.5) (one valley, 0.21 eV lower) and at the zone-boundary point k = (0.5, 0.5, 0) (one valley, 0.28 eV lower). Here k is in the reciprocal axes of the conventional cell. Valleys with a barrier of under 15 meV between them count as one. Where two bands cross, the interpolation can make the crossing look like a valley.", "The sums count the calculated bands' states within 1.2 eV of the band edges, with BoltzTraP2's limit on the Fermi function's argument (fd._FD_XMAX) set to 60. For the second set, our script finds the mean squared velocity at each energy in bins of 0.005 meV, on up to eight randomly shifted k-meshes.", "BoltzTraP2 interpolated the bands from 188 k-points that symmetry leaves distinct, and misses further points near the edges by about 1 meV. The crystal's lattice planes lie up to 11.2 Å apart, so each k-point near a band edge was put on a line of 12 across the zone, at right angles to those planes. As a check, the sums were repeated with lines of half as many, and with a Fourier series that is smoother from one line to the next, each time with other random shifts. That changes the given tables of Seebeck coefficients and conductivities by 5% or less, with a coefficient's size taken as at least 86 μV/K and at most 500.", "The highest power factor is sought among the dopings of 10¹⁷ to 10²¹ per cm³ that give the coefficient the carriers' own sign, and leave the Fermi level within 0.5 eV of the gap. At 600 and 900 K it is still rising at one of those limits."]}, "run_times": {"this_property": ["r²SCAN+SOC single point with band energies, 6 runs (28 atoms, 24 k-points): from 21 s (bands at 8 k-points) to 2.7 min (bands at 61 k-points) on 16 vCPUs, summing to 6.6 min.", "Gaussian-process model of a hybrid's correction to the bands, 3 runs: 1 to 2 s each on 4 vCPUs (AMD EPYC), summing to 4 s.", "HSE06+SOC single point with band energies, 5 runs (28 atoms, 18 k-points, bands at 6 k-points, light settings): 1.8 to 2.0 min each on 32 vCPUs (AMD EPYC), summing to 9.4 min.", "BoltzTraP2, band interpolation and Boltzmann transport, 3 runs (28 atoms, 20 bands): from 22 s (188 irreducible k-points) to 26 s (110 irreducible k-points) on 4 vCPUs (Intel Xeon), summing to 71 s.", "BoltzTraP2, band interpolation and search for valleys (28 atoms, 20 bands, 72 irreducible k-points): 2 s on 4 vCPUs (Intel Xeon).", "Together these used 6.9 vCPU-hours."]}}